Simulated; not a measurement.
{"material": "amorphous Al₆₇Si₃₃ oxide", "family": "silicate glasses and oxynitrides", "design": {"base": "Al", "second": "Si", "second_percent": 33, "third": null, "third_percent": 0, "fourth": null, "fourth_percent": 0, "nitrogen": 0}, "nominal_atomic_percent": {"Al": 25.14, "O": 62.48, "Si": 12.38}, "method": "One cell of this glass, which learned potentials quenched from the melt and DFT then relaxed. One cell's values scatter about the glass's. Springs kept the hot anions from pairing. So fast a quench leaves more disorder than a real glass has, and the composition may really crystallise or unmix. VASP then calculated the cells in r²SCAN+rVV10 at one k-point, without spin. A cell counts as relaxed if no force is over 0.15 eV/Å. A learned potential proposes how the ions follow a strain or a field, and directions in which it slides are pinned. That can leave one cell's modulus a fifth too high. The moduli are Voigt's averages, an upper bound. Neighbours are counted within 1.32 times the cation's usual distance to its three nearest anions, and their means are over the cations. The mean bond length averages each kind of bond's median. The formation energy is from the elements' crystals and molecules, whose runs had their own cutoff and k-meshes, with no correction. The electrons' responses are plain r²SCAN's. The spectrum is of independent electrons on a finer mesh, with the empty bands raised by HSE06's shift. Tauc's line is fitted where α is 30,000 to 200,000 per cm, and no gap is given where it ends well below the cells' lowest transitions. The index is at 633 nm, from ε∞ in a finite field, with that spectrum's dispersion.", "check_against_measurements": {"summary": "Against measurements on dense films and bulk glasses of oxides and oxynitrides, this method's mean error, and its root-mean-square error in a change, were: density 1% low and 5% (45 cases); Young's modulus 18% low and 21% (29 cases); index 1% high and 3% (34 cases); dielectric constant κ 3% low and 37% (76 cases); Tauc gap 13% low and 23% (31 cases, and 1 with no value). Over amorphous materials of all sorts, they were 1% high and 2% for 50 bond lengths, and 1% high and 13% for 53 coordination numbers. No formation energy or thermal conductivity was compared.", "properties": {"density": {"bar": "met", "least_change_taken_as_resolved": "12%"}, "Young's modulus": {"bar": "missed, with an error in a change of 21% (23% among films), against a bar of 11% and 64% for predicting no change", "least_change_taken_as_resolved": "26%"}, "refractive index": {"bar": "missed, with an error in a change of 4.1% among films, against a bar of 3.5% and 19% for predicting no change", "least_change_taken_as_resolved": "7%"}, "dielectric constant κ": {"bar": "missed, with an error in a change of 37% (45% among films), against a bar of 15% and 90% for predicting no change", "least_change_taken_as_resolved": "45%"}, "Tauc gap": {"bar": "missed, with an error in a change of 23%, against a bar of 9% and 39% for predicting no change", "least_change_taken_as_resolved": "26%"}, "mean bond length": {"bar": "missed, with an error in a change of 2.7% among films, against a bar of 2% and 22% for predicting no change", "least_change_taken_as_resolved": "4%"}, "mean coordination number": {"bar": "missed, with an error in a change of 13% (15% among films), against a bar of 10% and 69% for predicting no change", "least_change_taken_as_resolved": "17%"}}}, "atoms_in_the_cell": {"Al": 26, "O": 65, "Si": 13}, "density_g_per_cm3": 2.84, "youngs_modulus_gpa": 107.713, "mean_coordination": 4.333, "mean_bond_length_angstrom": 1.76, "formation_energy_ev_per_atom": -3.081, "static_dielectric_constant": 6.793, "refractive_index": 1.611, "tauc_gap_ev": 5.856, "bulk_modulus_gpa": 83.784, "shear_modulus_gpa": 41.888, "electronic_dielectric_constant": 2.56, "hse06_gap_between_levels_at_gamma_ev": 5.211, "failures": [], "structure_from_the_learned_potential": {"cubic_cell_side_angstrom": 10.732, "positions_angstrom": {"Al": [[3.195, 10.337, 3.998], [0.021, 9.32, 4.425], [0.542, 3.755, 10.072], [3.19, 7.299, 4.963], [5.815, 9.028, 4.866], [10.54, 2.856, 2.183], [7.803, 4.113, 1.809], [7.035, 6.717, 3.353], [5.266, 2.277, 7.777], [0.963, 10.42, 1.847], [2.747, 8.78, 10.353], [1.338, 7.402, 2.278], [4.322, 8.288, 7.658], [2.74, 0.565, 8.708], [4.041, 7.571, 2.354], [9.228, 9.367, 7.311], [5.405, 2.033, 4.909], [6.749, 0.006, 10.636], [9.296, 0.862, 0.971], [3.493, 3.907, 8.703], [7.147, 6.732, 6.599], [1.882, 9.433, 6.827], [9.29, 4.875, 8.464], [3.76, 0.662, 1.043], [4.933, 4.62, 5.439], [6.175, 5.647, 8.811]], "O": [[5.269, 4.057, 8.672], [1.103, 4.42, 5.713], [0.069, 7.526, 4.893], [0.401, 8.49, 7.237], [5.346, 6.22, 2.776], [5.993, 6.433, 10.324], [9.306, 9.877, 3.649], [5.874, 0.696, 8.705], [8.225, 1.038, 10.172], [5.346, 9.44, 6.581], [8.421, 5.525, 1.049], [2.659, 7.921, 1.171], [3.257, 9.848, 7.917], [6.69, 10.056, 3.836], [9.508, 1.388, 7.756], [6.716, 5.012, 5.825], [3.539, 2.125, 8.462], [2.6, 6.881, 3.379], [4.188, 8.133, 9.514], [1.162, 8.472, 9.773], [4.291, 0.827, 4.406], [0.199, 6.316, 1.632], [0.355, 3.786, 8.235], [6.063, 1.263, 6.438], [7.955, 10.513, 1.5], [4.187, 8.69, 4.047], [4.19, 6.074, 5.456], [2.794, 10.639, 10.399], [8.422, 3.409, 8.9], [8.873, 2.724, 1.615], [2.411, 4.02, 10.098], [10.595, 3.752, 3.592], [1.285, 0.478, 7.574], [4.686, 3.138, 6.272], [10.109, 10.323, 6.02], [8.819, 7.67, 6.651], [0.039, 1.146, 2.145], [0.76, 8.969, 2.801], [2.904, 7.949, 6.551], [6.623, 9.109, 9.965], [10.433, 2.177, 10.168], [5.403, 0.595, 0.765], [2.636, 5.068, 7.737], [7.054, 2.699, 4.519], [0.201, 2.023, 5.606], [6.105, 3.926, 1.564], [6.695, 7.468, 4.977], [5.662, 6.967, 7.623], [1.781, 9.902, 5.041], [3.531, 4.81, 1.664], [4.791, 3.816, 3.849], [9.511, 7.705, 10.65], [7.792, 5.023, 3.508], [10.544, 10.165, 0.494], [0.975, 3.705, 1.165], [7.781, 8.01, 2.532], [5.134, 8.36, 1.253], [3.203, 2.273, 1.24], [10.232, 5.244, 10.016], [7.817, 5.771, 8.081], [9.144, 4.039, 5.7], [9.576, 9.641, 8.953], [7.675, 9.999, 7.15], [10.63, 5.942, 7.315], [2.701, 10.62, 2.303]], "Si": [[6.284, 10.649, 7.308], [9.112, 1.998, 9.192], [10.407, 7.314, 6.421], [9.747, 6.251, 0.563], [5.613, 7.989, 10.499], [7.931, 9.597, 2.892], [1.155, 4.814, 7.26], [2.614, 3.684, 0.979], [7.709, 4.088, 4.895], [10.612, 3.527, 5.133], [10.668, 0.933, 6.75], [4.971, 4.611, 2.443], [10.396, 8.953, 10.102]]}}, "structure_relaxed_by_dft": {"cubic_cell_side_angstrom": 10.72, "positions_angstrom": {"Al": [[3.194, 10.327, 3.998], [0.019, 9.31, 4.413], [0.551, 3.744, 10.051], [3.189, 7.293, 4.963], [5.81, 9.017, 4.869], [10.521, 2.856, 2.174], [7.786, 4.102, 1.801], [7.023, 6.708, 3.348], [5.275, 2.267, 7.779], [0.962, 10.413, 1.843], [2.734, 8.768, 10.341], [1.337, 7.391, 2.279], [4.315, 8.273, 7.662], [2.716, 0.568, 8.702], [4.033, 7.566, 2.351], [9.227, 9.352, 7.299], [5.403, 2.036, 4.906], [6.735, 0.021, 10.597], [9.279, 0.861, 0.977], [3.502, 3.895, 8.696], [7.138, 6.726, 6.594], [1.877, 9.423, 6.822], [9.28, 4.878, 8.458], [3.746, 0.661, 1.046], [4.933, 4.617, 5.445], [6.172, 5.64, 8.809]], "O": [[5.276, 4.049, 8.67], [1.124, 4.423, 5.707], [0.083, 7.514, 4.886], [0.389, 8.482, 7.229], [5.34, 6.217, 2.775], [5.983, 6.426, 10.324], [9.294, 9.878, 3.638], [5.904, 0.693, 8.707], [8.214, 1.039, 10.16], [5.335, 9.422, 6.582], [8.409, 5.505, 1.032], [2.655, 7.904, 1.166], [3.246, 9.839, 7.918], [6.679, 10.042, 3.832], [9.481, 1.397, 7.73], [6.712, 5.01, 5.818], [3.546, 2.112, 8.458], [2.598, 6.882, 3.382], [4.184, 8.132, 9.513], [1.151, 8.463, 9.758], [4.275, 0.839, 4.407], [0.191, 6.315, 1.63], [0.366, 3.77, 8.22], [6.052, 1.248, 6.428], [7.933, 10.5, 1.489], [4.183, 8.686, 4.054], [4.185, 6.065, 5.445], [2.771, 10.63, 10.394], [8.414, 3.414, 8.899], [8.852, 2.709, 1.612], [2.418, 3.994, 10.088], [10.586, 3.759, 3.579], [1.274, 0.484, 7.563], [4.691, 3.135, 6.277], [10.102, 10.31, 6.002], [8.808, 7.65, 6.635], [0.046, 1.151, 2.145], [0.761, 8.96, 2.792], [2.892, 7.934, 6.552], [6.621, 9.102, 9.949], [10.43, 2.164, 10.151], [5.385, 0.591, 0.744], [2.646, 5.074, 7.748], [7.061, 2.684, 4.525], [0.211, 2.028, 5.589], [6.088, 3.927, 1.554], [6.69, 7.46, 4.973], [5.652, 6.96, 7.623], [1.781, 9.885, 5.037], [3.516, 4.811, 1.676], [4.795, 3.807, 3.854], [9.484, 7.692, 10.619], [7.783, 5.017, 3.499], [10.519, 10.152, 0.504], [0.963, 3.705, 1.157], [7.781, 7.995, 2.525], [5.133, 8.363, 1.266], [3.187, 2.269, 1.264], [10.234, 5.238, 9.998], [7.811, 5.771, 8.075], [9.147, 4.052, 5.694], [9.562, 9.648, 8.937], [7.673, 9.971, 7.105], [10.621, 5.929, 7.311], [2.7, 10.597, 2.303]], "Si": [[6.29, 10.628, 7.299], [9.1, 1.996, 9.179], [10.397, 7.296, 6.411], [9.733, 6.242, 0.553], [5.61, 7.985, 10.498], [7.918, 9.587, 2.88], [1.168, 4.81, 7.258], [2.603, 3.68, 0.987], [7.708, 4.081, 4.89], [10.615, 3.537, 5.121], [10.648, 0.94, 6.731], [4.96, 4.609, 2.446], [10.372, 8.949, 10.091]]}}, "run_times": ["melt and quench on the learned potential PET-MAD-S 1.6, 4 runs (96 to 101 atoms): 2,805 to 3,543 s each on 4 vCPUs (Intel Xeon).", "r²SCAN+rVV10 relaxation in VASP, 6 runs (96 to 104 atoms): 166 to 323 s each on 16 vCPUs (AMD EPYC, Intel Xeon).", "r²SCAN response to a field in VASP, 4 runs (96 to 104 atoms): 669 to 957 s each on 16 vCPUs (AMD EPYC, Intel Xeon).", "r²SCAN+rVV10 force constants in VASP, 4 runs (96 to 104 atoms): 346 to 507 s each on 16 vCPUs (AMD EPYC).", "r²SCAN+rVV10 elastic constants in VASP, 6 runs (96 to 104 atoms): 519 to 802 s each on 16 vCPUs (AMD EPYC, Intel Xeon).", "HSE06 levels in VASP, 4 runs (96 to 104 atoms): 107 to 150 s each on 16 vCPUs (AMD EPYC, Intel Xeon).", "r²SCAN optical spectrum in VASP, 4 runs (96 to 104 atoms): 304 to 625 s each on 16 vCPUs (AMD EPYC, Intel Xeon).", "r²SCAN response to a field in VASP (again, by damped steps, as the Born charges had missed their sum rule) (101 atoms): 939 s on 16 vCPUs (Intel Xeon).", "melt and quench on the learned potential PET-MAD-S 1.6 (with VASP's single points, to correct its pressure), 2 runs (104 atoms): 7,001 to 7,084 s each on 4 vCPUs (AMD EPYC)."]}